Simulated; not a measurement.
{"formula": "Y5Pd2Ag", "space_group": "I4/mcm", "property": "orbital make-up of the electronic states", "method": {"name": "r²SCAN, with Löwdin's projections of the states", "program": "our DFT code", "known_error": "In our tests on 61 crystals, our DFT code and VASP agreed within 0.05 eV on a centre and 1 point on a share nine times in ten, but another choice of orbitals often changes a share by 10 to 60% of itself, and typically moves a centre by 0.1 eV, or by 0.3 for an early metal's d and 0.7 for a metal's p."}, "notes": ["Our DFT code projects the states on free atoms' orbitals, made orthogonal by Löwdin's method, and our own script averages over energy, so counts and shares are approximate.", "A shell's centre is the mean energy of the middle 80% of its filled states, over all its element's atoms, and its marks are the means around their 10% and 90% points. Its count includes its share of the bonds, so a formally empty shell has one too.", "Energies are from the Fermi level, and states are counted down to −12 eV, or −17 for Y 4d. A shell may have gaps between its marks, so its centre is a mean and needn't be a level. Weight in a distant band can pull a mark far out, and the centre too.", "Densities of states are of both spins, and are converged to about 5%, except beside narrow peaks and in dips. Those at the Fermi level are averaged over about 0.1 eV, so beside a steep edge they take in its tail.", "The rest of the states lies in shells that aren't named, such as most elements' outer s, or in no orbital, as between the atoms. Most metals' empty p shells aren't projected on, so their neighbours' counts and shares take in part of that weight.", "The d shell of Y is wide enough to take in part of the neighbours' states, so its weight in the filled states and at the Fermi level can be too high."], "caution": "The crystal's structure or ground state is in some doubt; see the notes after the results.", "structure": {"cell": {"a": 7.814, "c": 13.311}, "sites": [["Y", "4c", 0, 0, 0], ["Y", "16l", 0.1607, 0.6607, 0.1417], ["Pd", "8h", 0.3665, 0.8665, 0], ["Ag", "4a", 0, 0, 0.25]], "relaxed_in": "r²SCAN", "starting_structure": "a calculated one from the Alexandria database"}, "values": {"filled_shells": {"Y 4d": {"electrons_per_atom": 2.0, "centre_eV": -1.71, "lower_mark_eV": -4.2, "upper_mark_eV": -0.2}, "Pd 4d": {"electrons_per_atom": 9.2, "centre_eV": -3.71, "lower_mark_eV": -4.3, "upper_mark_eV": -3.0}, "Ag 4d": {"electrons_per_atom": 9.7, "centre_eV": -5.05, "lower_mark_eV": -5.1, "upper_mark_eV": -4.9}}, "states_at_the_fermi_level_per_eV_per_atom": 0.9, "mean_states_per_eV_per_atom_in_ranges_from_the_fermi_level": {"−1.5 to 0 eV": 0.64, "−0.3 to 0 eV": 0.87, "0 to 0.3 eV": 0.99, "0 to 1.5 eV": 1.27}, "shares_at_the_fermi_level_percent": {"Y 4d": 77, "Pd 4d": 4, "Ag 4d": 1, "the rest": 18}, "states_at_the_fermi_level_per_eV_per_atom_of_its_element": {"Y 4d": 1.12, "Pd 4d": 0.13, "Ag 4d": 0.06}}, "ground_state": {"method": "r²SCAN", "program": "our DFT code", "energy_above_hull_meV_per_atom": 20, "magnetic_order": "ferromagnetic"}, "notes_on_the_results": {"notes": ["Within 1.5 eV of the Fermi level the density of states, per eV and atom and averaged over about 0.1 eV, is highest (1.64) at +1.20 eV. Within 1.5 eV of the Fermi level it is lowest (0.38) at −0.95 eV.", "The remaining notes are on the crystal's structure and ground state.", "DFT often gives a metal weak moments that the real one lacks, so this one's may not be real."]}, "run_times": {"this_property": ["Our DFT code, r²SCAN single point with density of states (16 atoms, 6×6×6 k-mesh, 10×10×10 k-mesh for the density of states, spin-polarised): 2.3 min on 16 vCPUs (AMD EPYC)."]}}